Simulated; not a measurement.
{"formula": "MgZnSe2", "space_group": "Cm", "property": "point defect", "of": {"defect": "interstitial H"}, "method": {"name": "HSE06 supercell at one k-point, with the atoms held where r²SCAN+rVV10 left them after a search in PBEsol, and corrected for its size", "program": "VASP 6.6.1, with our DFT code for the band gap and the permittivities, and pydefect 0.10.1 for the correction", "known_error": "Hydrogen's levels were 0.09 eV from measured ones on average in eight semiconductors."}, "notes": ["Charges from +1 to −1 were calculated, in a supercell of 48 atoms whose images lie 10.8 Å apart. There, at one mean-value k-point, away from Γ, VASP relaxed eleven defect structures with PBEsol, and then, with r²SCAN+rVV10, the best at each charge that the defect held. A relaxation stops, often at its first step in the second functional, once it is predicted to gain under 4 meV more in the first or 8 meV in the second, and that gain is counted. One that runs out of steps may have up to 50 meV left. The size correction (after Kumagai and Oba) uses a static permittivity of 7.8 to 8.1 by axis.", "Only its likeliest places were calculated, so a lower one may have been missed. Only the nearest neighbours are listed, so longer bonds may be left out.", "The remaining notes are on the crystal's structure and ground state.", "The gap in r²SCAN+rVV10 is typically 20 to 30% too narrow, by our tests."], "caution": "Some of these results are doubtful; see the notes after them.", "values": {"host_band_gap_eV": 3.0, "stable_charges": [1, -1], "transition_levels": [{"charges": "+1/-1", "above_valence_band_eV": 1.72, "below_conduction_band_eV": 1.28}]}, "structure": {"cell": {"a": 13.558, "b": 4.078, "c": 7.106, "beta": 99.82}, "sites": [["Mg", "2a", 0, 0, 0], ["Mg", "2a", 0.2461, 0, 0.7402], ["Zn", "2a", 0.4944, 0, 0.492], ["Zn", "2a", 0.7483, 0, 0.2495], ["Se", "2a", 0.1913, 0, 0.0683], ["Se", "2a", 0.4371, 0, 0.8005], ["Se", "2a", 0.6781, 0, 0.5452], ["Se", "2a", 0.932, 0, 0.3161]], "relaxed_in": "r²SCAN+rVV10", "starting_structure": "a calculated one from the Alexandria database"}, "ground_state": {"method": "r²SCAN+rVV10", "program": "our DFT code", "energy_above_hull_meV_per_atom": 26, "magnetic_order": "none"}, "notes_on_the_results": {"notes": ["VASP then ran HSE06 on three of the defect's structures and on the perfect cell, with the atoms held. Those are the states that were stable in r²SCAN or might become so, and the hybrid hasn't tested any other charge. The valence-band top is the perfect cell's highest level, moved by r²SCAN's step from its k-point to the true top, and the gap of 3.0 eV is HSE06's by our DFT code.", "As the Fermi level rises through the gap, the defect's charge goes from +1 to −1. (+1/−1) lies 1.72 eV above the valence-band top and 1.28 eV below the conduction-band bottom. It takes more than one electron at once (negative U), and there the charge 0 lies 0.67 eV higher.", "Counting from the valence-band top, the study from r²SCAN+rVV10's energies, in the same gap, has (+1/−1) at 1.63 eV.", "At a charge of +1, it has 1 Se at 1.49 Å. At a charge of −1, it has 3 Mg at 2.01 Å.", "HSE06 often makes so wide a gap too narrow, by a few tenths of an eV or, in the widest, by over 2 eV, so levels may lie further from one edge or both than is given, and one just inside the true gap may be missed.", "Another form of this crystal is 2 meV per atom lower, so this one may be unstable to a distortion that this supercell can't hold."]}, "run_times": {"this_property": ["Our DFT code, r²SCAN single point, 2 runs (8 atoms): 10 s (60 k-points) and 20 s (225 k-points) on 4 vCPUs (AMD EPYC).", "Our DFT code, r²SCAN single point with band energies, 3 runs (8 atoms): from 9 s (60 k-points, bands at 5 k-points) to 26 s (96 k-points, bands at 4 k-points) on 4 vCPUs, summing to 60 s.", "Our DFT code, HSE06 single point (8 atoms, 64 k-points): 33 s on 16 vCPUs (AMD EPYC).", "Our DFT code, r²SCAN DFPT Γ-point phonons, permittivity and Born charges with their ground state (8 atoms, 80 k-points, further k-points of its own for the field's response): 43 s on 16 vCPUs (AMD EPYC).", "pydefect, finite-size charge corrections, 13 runs: 2 to 4 s each on 4 vCPUs, summing to 34 s.", "Its runs, timed or not, include those on the perfect crystal, and the semilocal search for the defect's structures."]}}